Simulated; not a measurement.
{"formula": "SrPd2As2", "space_group": "P4/mmm", "property": "optical response and colour of a metal", "method": {"name": "r²SCAN", "program": "dft", "known_error": "In our tests on 21 metals, its reflectance near 633 nm missed the measured one by 4 percentage points in the median, but by 19 to 28 in copper, TiN and AuAl₂, and in an earlier test by 38 in VN."}, "notes": ["The spectrum is that of independent particles, without local fields or spin–orbit coupling. The free electrons' damping isn't calculated, but taken as 0.1 eV. The transitions between bands are smeared by 0.1 eV, and their lifetimes, which would smooth peaks and dips, are left out.", "A reflectance is a flat surface's at normal incidence, and the colour is that of its mirror reflection in daylight. They and ε are means over polarisations. The film is free-standing and has that mean ε, and the sunlight is AM1.5G. The sphere is far smaller than the wavelength, and a value for a range is a mean over photon energy.", "The lowest plasmon is taken as the first energy at which ε₁ rises through zero with an ε₂ under 2, or under 5 if that zero is sharp. The strongest peak of energy loss can lie far higher. Over 8 eV ε₁ often grazes zero, so the plasmon can be many eV wide, and another zero could have counted. Its energy hasn't been tested against measurement."], "structure": {"cell": {"a": 4.293, "c": 5.492}, "sites": [["Sr", "1a", 0, 0, 0], ["Pd", "2e", 0, 0.5, 0.5], ["As", "2h", 0.5, 0.5, 0.244]], "relaxed_in": "r²SCAN", "starting_structure": "a calculated one from the Alexandria database"}, "values": {"unscreened_plasma_energy_of_free_electrons_eV": 4.48, "least_unscreened_plasma_energy_over_polarisations_eV": 4.15, "polarisation_of_plasmon_and_onset": "across c", "lowest_plasmon_eV": 13.44, "interband_onset_eV": null, "reflectance_percent": {"450 nm": 38, "550 nm": 45, "633 nm": 45, "650 nm": 44}, "permittivity_at_633_nm": {"ε1": 2.4, "ε2": 12}, "interband_ε2": {"0.5 eV": 58, "0.75 eV": 34, "1 eV": 19, "1.25 eV": 14, "1.5 eV": 9.2, "2 eV": 13, "3 eV": 6.5, "5 eV": 6.1}, "colour_CIELAB": {"L*": 72, "a*": -2, "b*": 7, "C*": 7}, "sunlight_absorbed_by_an_opaque_piece_percent": 46, "daylight_through_a_10_nm_film_percent": 34, "width_of_hyperbolic_range_eV": 0.0, "absorption_of_a_small_sphere_in_water_um2_per_um3": {"400 to 700 nm": 23, "700 to 1350 nm": 10}, "mean_interband_ε2_from_800_to_2500_nm": 24}, "ground_state": {"method": "r²SCAN", "program": "dft", "energy_above_hull_meV_per_atom": 18, "magnetic_order": "none"}, "notes_on_the_results": {"notes": ["The free electrons' plasma energy is 4.48 eV (4.6 across c and 4.2 along c). The plasmon is given for light polarised across c, where the crystal conducts best. That polarisation's ε₁ first rises through zero at 2.35 eV, but with an ε₂ of 7.2 that is too damped to count as a plasmon. The lowest zero that is sharp, or has little loss, is the plasmon at 13.44 eV.", "Up to 8 eV, the mean ε₂ of the transitions between bands has local peaks of 59 at 0.5 eV and 14 at 2.1 eV. For light polarised across c, the ε₂ of the transitions between bands is already over 1 at 0.3 eV, the lowest energy that is looked at, so no onset is given. A clear window, in which it stays under 1 just above the plasmon, is looked for only where the plasmon lies under 5 eV.", "At 633 nm, by axis, ε is −1.2 + 8.8i across c and 9.5 + 19i along c. Depending on the polarisation, it reflects 43% across c and 48% along c, a contrast of 5 points.", "The absorption of a small sphere of it in water has no strong, clear peak between 0.5 and 5 eV, but rises to 51 μm² per μm³ by 5 eV. The sphere's plasmon needs ε₁ near −3.5 and a small ε₂.", "From 5.15 eV to 7.88 eV, ε₁ is negative for one polarisation and positive for another, and that is the widest of several such stretches. But to count as hyperbolic it has to be larger in size than ε₂ in both, and no such range is 0.05 eV wide. Within that stretch it comes nearest at 5.71 eV, where ε is 2.4 + 5.5i across c and −2.9 + 6.7i along c.", "The remaining notes are on the crystal's structure and ground state.", "Another structure of this formula, one from the Materials Project in space group I4/mmm, lies 17 meV per atom below the crystal."]}, "run_times": {"this_property": ["r²SCAN single point with independent-particle optics (5 atoms, 588 k-points, 294-point k-mesh for the optics, 85 bands, k·p interpolation between the k-points): 27 s on 4 vCPUs (AMD EPYC)."]}}